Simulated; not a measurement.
{"title": "GeH(OH) leaving (*Si)GeH₂(OH), on Si(111), with one H on each top Si atom", "sort": "elimination of a divalent product", "process": "chemical etching, by neutral molecules or atoms in a vacuum, with no ions, light or solvent", "equation": "(*Si)GeH₂(OH) → *SiH + GeH(OH)(g)", "notation": "A star marks an atom that is bound to the rest of the solid, a dot a dangling bond, and (g) one molecule or atom in the gas.", "surface": "Si(111), with one H on each top Si atom. In place of one H, a further Ge atom with H, H and OH was bound to the surface.", "series": [{"series": "A surface atom hands back one end group and leaves with two (the surface: Si(111), with one H on each top Si atom; the site: 1; the atom's end groups: H₂(OH); the atom's bonds to the solid: 1; the added atom: Ge)", "what_changes": "the group that moves", "here": "H"}, {"series": "A surface atom hands back one end group and leaves with two (the surface: Si(111), with one H on each top Si atom; the site: 1; the atom's bonds to the solid: 1; the added atom: Ge; the group that moves: H)", "what_changes": "the atom's end groups", "here": "H₂(OH)"}], "method": {"slab": "The slab was cut from the bulk crystal, with 3 bilayers and an H-capped back. The lowest bilayer and its H are held. For this record DFT relaxed all but the 27 held atoms of the slab's 76 (GeSi₅₄H₂₀O), in a periodic cell of 11.53 by 11.53 Å at 120° (1.15 nm²) that is 25 Å high. The cell's sides and the held atoms' places were set beforehand, with our DFT code, another plane-wave PAW code.", "dft": "Plane-wave PAW DFT in VASP 6.6.1, with a cutoff of 500 eV, a 2×2 mesh of k-points shifted from Γ by 0.5 and 0.5 of a step, Gaussian smearing of 0.01 eV and a dipole correction. Each gas is one molecule in a box, at the same cutoff. The PAW datasets are VASP's Ge_d, H_GW, O_GW_new and Si, whose projectors are applied in real space on slabs. Structures were converged on r²SCAN+rVV10's own forces, to 0.03 eV/Å unless a doubt says otherwise, by our optimiser, in which a learned potential only chooses the next point. Each energy is then a single point from a fresh start, with its total moment held at a whole number. Where a closed shell on a slab had orbitals that polarise easily, or a narrow gap, a start with opposed moments was tried too, and a triplet if that won, if the gap was narrow or, in r²SCAN+rVV10, if one atom had filled and empty levels close together. A molecule with a small gap was tried at other total moments. Other methods began from r²SCAN+rVV10's moments, and on a slab kept an open shell's total. The lowest state is given, and that search can miss a lower one. The values in HSE06-D3(BJ), rev-vdW-DF2 and RPBE are such single points on r²SCAN+rVV10's structures, and not those methods' own minima or saddles. RPBE has no dispersion term, so can put a state that dispersion binds, as it does a large adsorbed molecule, far too high. Short launches in RPBE start each run, seed its spins, and print the charges of r²SCAN+rVV10's orbitals, which they then hold still. Their energies and forces, of which VASP can warn, aren't used. HSE06's exact exchange is on VASP's coarser grid (PRECFOCK = Fast), which by an estimate puts about 1% of such cases off by 0.02 to 0.05 eV, or over 10% of a small value.", "search": "Paths were searched with the potential PET-MAD (PET-MAD-S 1.6, learned from r²SCAN without spin), with D3(BJ) added. From 2 choices of reacting atoms it relaxed 112 poses with the bonds half made, tried to climb from 17 of them to saddles, and drove the bonds from 10 other starts, and found 24 paths, repeats included. 5 of the lowest paths were then tried in DFT. The record gives the lowest, preferring those without side reactions. Each saddle has a negative curvature in DFT, and was followed down on both sides. A lower path, or another reaction altogether, may exist. Beside those counts, a second search from 34 new starts, with another learned potential, offered DFT two further paths. The path that is given came from it. The lowest product was also sought by a second search, from new starts.", "clusters": "A value “on a cluster” is the slab's in HSE06-D3(BJ), plus the named method's less HSE06-D3(BJ)'s on H12GeOSi4, which is cut from each structure around the reacting atoms, with H on its 9 cut bonds. A gas is its own cluster. Those runs are PySCF's, all-electron and scalar-relativistic (X2C), with density fitting and no counterpoise correction. The functionals are in x2c-TZVPPall with added diffuse functions, and the VV10 and rVV10 terms are evaluated on densities that were converged without them. CCSD(T) is on restricted Hartree–Fock orbitals in x2c-TZVPPall, with a frozen core, and without the empty natural orbitals that MP2 and HSE06 hardly fill. MP2 adds those orbitals and the step to x2c-QZVPPall with diffuse functions, without extrapolating. Whatever the cluster leaves out, such as most of a molecule's binding by dispersion, stays the hybrid's. As a test of the cut, the change from r²SCAN+rVV10 to HSE06-D3(BJ) in the barrier differs by 0.04 eV between cluster and slab, or 3% of that value. In six steps of deposition, ωB97M-V's values on a cluster lay a mean 0.07 eV (6%) from its values on the whole slab in our DFT code, mostly binding more, and 0.19 eV (25%) for one adsorption.", "zero_point_terms": "They are harmonic, from the vibrations of 9 atoms at and around the reacting bonds, with all the others held. DFT's are from central differences of 0.03 Å, which soften the turning of an X–H, so that a free H₂'s or HF's reads up to about 200i cm⁻¹. "}, "known_errors": ["Against seven measured activation energies of eliminations from silanes, halodisilanes and germanes in the gas, r²SCAN+rVV10 with zero-point terms was off by 0.18 eV on average (8%), and missed our mark on the changes between like reactions (0.28 eV off, or about 100% of their mean size). On those molecules ωB97M-V (7%) and CCSD(T) (5%) met our marks. Taking SiF₂, SiCl₂, GeCl₂ or GeBr₂ out of a whole dimer on a perfect (100) terrace needed about twice the energy that their measured desorption temperatures imply (2.1 eV or 93% more, for an assumed prefactor of 10¹⁴ per second), which missed our mark, so a real face probably loses them by another route. These checks, and any counts of repeated searches, are from calculations in our DFT code, another code. The quickest 26 of 28 steps that were searched afresh in both codes had the same sort of outcome, though in one a search found only a part of the path. Their r²SCAN+rVV10 barriers and other energies differed by a mean 0.018 eV (under 2%), and by at most 0.05 eV but for two reaction energies (0.13 and 0.28 eV), whose searches probably found different products. The other 2 weren't compared.", "In a random 44 steps with a whole barrier, a harder search from another seed moved that by a mean 0.04 eV (3%), and lowered no highest saddle by over 0.05 eV, but in two it found only a barrier 0.3 or 0.5 eV (5 or 48%) higher. Of eight with a partial or stray path, it lowered one by 1.05 eV (75% of those barriers' mean). Of 11 with no barrier, it gave a saddle in one. ", "Energies are electronic ones, extrapolated to no smearing, with no zero-point, thermal or entropy terms and no spin–orbit coupling. They hold for this slab and coverage, and the slab's size wasn't varied for this case."], "reacting_bonds": {"mechanism_searched": "The reacting Ge atom hands H to the Si atom below it, and leaves.", "site_and_mechanism": "directly", "bonds_to_form": ["Si46–H74"], "bonds_to_break": ["Ge72–H74", "Ge72–Si46"]}, "outcome": "One saddle was found on the path.", "values": [{"quantity": "barrier", "definition": "The energy of the saddle less that of the surface before the step.", "eV": {"r²SCAN+rVV10": 1.47, "CCSD(T) on a cluster": 1.63, "HSE06-D3(BJ)": 1.56, "rev-vdW-DF2": 1.35, "RPBE": 1.39, "ωB97M-V on a cluster": 1.62}, "agreement": "The slab's 3 methods with dispersion span 0.21 eV, or 14% of r²SCAN+rVV10's value.", "zero_point_term_to_add_eV": {"r²SCAN+rVV10": -0.06}}, {"quantity": "reverse barrier", "definition": "The energy of the saddle less that of the path's end.", "eV": {"r²SCAN+rVV10": 0.37, "CCSD(T) on a cluster": 0.52, "HSE06-D3(BJ)": 0.45, "rev-vdW-DF2": 0.43, "RPBE": 0.42, "ωB97M-V on a cluster": 0.62}, "agreement": "The slab's 3 methods with dispersion span 0.08 eV, or 22% of r²SCAN+rVV10's value.", "zero_point_term_to_add_eV": {"r²SCAN+rVV10": -0.03}}, {"quantity": "largest rise", "definition": "Each method's own largest rise from one state to a later one, between the reactants and the products, among the states that it calculated. In r²SCAN+rVV10 it's from the surface before the step to the products apart.", "eV": {"r²SCAN+rVV10": 1.49, "CCSD(T) on a cluster": 1.63, "HSE06-D3(BJ)": 1.6, "rev-vdW-DF2": 1.35, "RPBE": 1.39, "ωB97M-V on a cluster": 1.62}, "agreement": "The slab's 3 methods with dispersion span 0.25 eV, or 17% of r²SCAN+rVV10's value.", "zero_point_term_to_add_eV": {"r²SCAN+rVV10": -0.06}}, {"quantity": "reaction energy", "definition": "The energy of the products apart less that of the surface before the step. It's negative where the step releases energy. The surface after is the lowest of 2 relaxed forms.", "eV": {"r²SCAN+rVV10": 1.49, "CCSD(T) on a cluster": 1.44, "HSE06-D3(BJ)": 1.6, "rev-vdW-DF2": 1.24, "RPBE": 0.78, "ωB97M-V on a cluster": 1.35}, "agreement": "The slab's 3 methods with dispersion agree on the sign, and span 0.36 eV, or 24% of r²SCAN+rVV10's value. RPBE, without dispersion, has the same sign as r²SCAN+rVV10.", "zero_point_term_to_add_eV": {"r²SCAN+rVV10": -0.06}}, {"quantity": "reaction energy before anything leaves", "definition": "The energy of the path's end less that of the surface before the step.", "eV": {"r²SCAN+rVV10": 1.1, "CCSD(T) on a cluster": 1.11, "HSE06-D3(BJ)": 1.11, "rev-vdW-DF2": 0.92, "RPBE": 0.97, "ωB97M-V on a cluster": 1.0}, "agreement": "The slab's 3 methods with dispersion agree on the sign, and span 0.19 eV, or 17% of r²SCAN+rVV10's value. RPBE, without dispersion, has the same sign as r²SCAN+rVV10.", "zero_point_term_to_add_eV": {"r²SCAN+rVV10": -0.03}}, {"quantity": "desorption energy of what leaves", "definition": "The energy of the products apart less that of the path's end. It includes the surface's relaxation afterwards, and no barrier to it was searched for.", "eV": {"r²SCAN+rVV10": 0.38, "CCSD(T) on a cluster": 0.33, "HSE06-D3(BJ)": 0.49, "rev-vdW-DF2": 0.32, "RPBE": -0.19, "ωB97M-V on a cluster": 0.35}, "agreement": "The slab's 3 methods with dispersion agree on the sign, and span 0.17 eV, or 45% of r²SCAN+rVV10's value. RPBE, without dispersion, has the opposite sign to r²SCAN+rVV10.", "zero_point_term_to_add_eV": {"r²SCAN+rVV10": -0.03}}], "rate_constants": {"about": "log₁₀ of rates in s⁻¹ over one saddle at one site, by harmonic transition-state theory. Each takes its method's energies, and r²SCAN+rVV10's quantum vibrations of the atoms that the zero-point terms cover, with those under 50 cm⁻¹ raised to that. The spread is that of the methods with dispersion. It isn't the whole error, since tunnelling, other paths, anharmonic motion and the other atoms' entropy are left out. None is given where a barrier is too low for the theory, or from a molecule that the method binds by under 3kT. They haven't been checked against measurements, and aren't rates of growth or etching.", "tables": [{"of": "From the surface before the step over the saddle.", "rates": [{"celsius": 25, "log10_per_second": {"r²SCAN+rVV10": -11.2, "CCSD(T) on a cluster": -13.8, "HSE06-D3(BJ)": -12.7, "rev-vdW-DF2": -9.1, "RPBE": -9.8, "ωB97M-V on a cluster": -13.6}, "spread_in_decades": 4.7}, {"celsius": 250, "log10_per_second": {"r²SCAN+rVV10": -0.8, "CCSD(T) on a cluster": -2.3, "HSE06-D3(BJ)": -1.7, "rev-vdW-DF2": 0.3, "RPBE": 0.0, "ωB97M-V on a cluster": -2.2}, "spread_in_decades": 2.6}, {"celsius": 600, "log10_per_second": {"r²SCAN+rVV10": 4.7, "CCSD(T) on a cluster": 3.8, "HSE06-D3(BJ)": 4.2, "rev-vdW-DF2": 5.4, "RPBE": 5.2, "ωB97M-V on a cluster": 3.9}, "spread_in_decades": 1.6}]}, {"of": "Backwards from the path's end over the saddle.", "rates": [{"celsius": 25, "log10_per_second": {"r²SCAN+rVV10": 6.5, "CCSD(T) on a cluster": 3.9, "HSE06-D3(BJ)": 5.1, "rev-vdW-DF2": 5.5, "RPBE": null, "ωB97M-V on a cluster": 2.3}, "spread_in_decades": 4.2}, {"celsius": 250, "log10_per_second": {"r²SCAN+rVV10": 9.1, "CCSD(T) on a cluster": 7.6, "HSE06-D3(BJ)": 8.3, "rev-vdW-DF2": 8.5, "RPBE": null, "ωB97M-V on a cluster": 6.7}, "spread_in_decades": 2.4}, {"celsius": 600, "log10_per_second": {"r²SCAN+rVV10": 10.4, "CCSD(T) on a cluster": 9.5, "HSE06-D3(BJ)": 9.9, "rev-vdW-DF2": 10.1, "RPBE": null, "ωB97M-V on a cluster": 9.0}, "spread_in_decades": 1.4}]}]}, "notes": ["A separate search over sites and conformers found no product of this equation alone that lies more than 0.05 eV below this path's."], "states": {"about": "All of these are r²SCAN+rVV10's, unless a key names another method. An atom's number is its place in the cell, and a bonded neighbour is any atom within about 1.3 times the sum of the covalent radii, which at a saddle can be a mere contact. Energies count from the surface before the step, with any arriving gas far away. An imaginary wavenumber is from DFT's curvature along a direction that the optimiser's model gave, so its size is roughly a lower limit. Stiff vibrations are the harmonic ones above 1300 cm⁻¹, of the atoms around the reacting bonds alone. A slab's gap and edges are those of the whole thin slab at its k-points, surface states and underside included, so they aren't the material's own. Those points omit Γ, so they can overstate even the slab's gap, and serve only to compare states. Where a molecule has no bound empty level, its LUMO is a state of its box. The dipole is the whole cell's, and is positive where its positive end is on top. Bader's charges are left out where their basins were doubtful, and on a slab with covalent bonds between like atoms, where their signs can mislead. Hirshfeld's are on another scale, and are usually several times smaller. ", "in_order": [{"state": "the surface before the step", "is": "a minimum", "energy_eV": 0.0, "lengths_Å": {"Si46–H74": 3.29, "Ge72–H74": 1.54, "Ge72–Si46": 2.4}, "stiff_vibrations_per_cm": [2079, 2136, 3770], "bonded_neighbours_Å": {"Si46": "Si37 2.34, Si45 2.35, Si43 2.35, Ge72 2.40", "Ge72": "H73 1.53, H74 1.54, O75 1.79, Si46 2.40", "H74": "Ge72 1.54"}, "hirshfeld_charges_e": {"Si46": 0.0, "Ge72": 0.29, "H74": -0.06}, "gap_eV": {"r²SCAN+rVV10": 1.43, "HSE06-D3(BJ)": 1.85}, "band_edges_from_the_vacuum_eV": {"r²SCAN+rVV10": {"highest_filled": -5.33, "lowest_empty": -3.9}, "HSE06-D3(BJ)": {"highest_filled": -5.58, "lowest_empty": -3.73}}, "dipole_e_Å": -0.17}, {"state": "the path's start", "is": "a minimum", "energy_eV": -0.02, "lengths_Å": {"Si46–H74": 3.31, "Ge72–H74": 1.53, "Ge72–Si46": 2.39}}, {"state": "the saddle", "is": "a saddle", "energy_eV": 1.47, "lengths_Å": {"Si46–H74": 1.83, "Ge72–H74": 1.74, "Ge72–Si46": 2.41}, "angles_deg": {"Ge72–H74–Si46": 85, "Ge72–Si46–H74": 46}, "imaginary_wavenumber_per_cm": 330, "stiff_vibrations_per_cm": [1425, 2070, 3804], "bonded_neighbours_Å": {"Si46": "H74 1.83, Si43 2.35, Si45 2.36, Si37 2.37, Ge72 2.41", "Ge72": "H73 1.54, H74 1.74, O75 1.80, Si46 2.41", "H74": "Ge72 1.74, Si46 1.83"}, "hirshfeld_charges_e": {"Si46": 0.05, "Ge72": 0.23, "H74": -0.07}, "gap_eV": {"r²SCAN+rVV10": 1.4, "HSE06-D3(BJ)": 1.82}, "dipole_e_Å": -0.16}, {"state": "the path's end", "is": "a minimum", "energy_eV": 1.1, "lengths_Å": {"Si46–H74": 1.53, "Ge72–H74": 2.02, "Ge72–Si46": 3.0}, "stiff_vibrations_per_cm": [1867, 1900, 3773], "bonded_neighbours_Å": {"Si46": "H74 1.53, Si43 2.35, Si45 2.35, Si37 2.35", "Ge72": "H73 1.59, O75 1.81", "H74": "Si46 1.53"}, "hirshfeld_charges_e": {"Si46": 0.07, "Ge72": 0.25, "H74": -0.06}, "gap_eV": {"r²SCAN+rVV10": 1.43, "HSE06-D3(BJ)": 1.85}, "dipole_e_Å": -0.26}, {"state": "the surface after the step", "is": "a minimum", "lengths_Å": {"Si46–H74": 1.5}, "stiff_vibrations_per_cm": [2146], "bonded_neighbours_Å": {"Si46": "H74 1.50, Si45 2.35, Si43 2.35, Si37 2.35", "H74": "Si46 1.50"}, "hirshfeld_charges_e": {"Si46": 0.06, "H74": -0.07}, "gap_eV": {"r²SCAN+rVV10": 1.43, "HSE06-D3(BJ)": 1.85}, "band_edges_from_the_vacuum_eV": {"r²SCAN+rVV10": {"highest_filled": -5.05, "lowest_empty": -3.62}, "HSE06-D3(BJ)": {"highest_filled": -5.27, "lowest_empty": -3.42}}, "dipole_e_Å": 0.0}, {"state": "the leaving gas", "is": "a molecule of GeH₂O", "stiff_vibrations_per_cm": [1875, 3792], "bonded_neighbours_Å": {"Ge72": "H73 1.59, O75 1.80"}, "hirshfeld_charges_e": {"Ge72": 0.29}, "homo_lumo_gap_eV": {"r²SCAN+rVV10": 2.98, "HSE06-D3(BJ)": 3.74}}]}, "structures": {"about": "Positions in Å of the reacting groups and the atoms that hold them, with the vacuum along +z. The minima and saddles are r²SCAN+rVV10's. The slab is periodic in its plane, so two bonded atoms may be printed a cell apart.", "the path's start": "Si37 5.76 5.55 13.76; Si43 1.92 5.55 13.76; Si45 3.85 2.22 13.77; Si46 3.84 4.44 14.52; Ge72 3.90 4.44 16.91; H73 4.03 5.86 17.47; H74 2.71 3.72 17.54; O75 5.31 3.46 17.44; H76 6.14 3.87 17.18", "the saddle": "Si37 5.74 5.54 13.74; Si43 1.89 5.56 13.78; Si45 3.84 2.21 13.76; Si46 3.80 4.43 14.54; Ge72 3.88 4.80 16.92; H73 2.58 5.04 17.71; H74 2.89 3.73 15.96; O75 4.74 3.54 17.89; H76 5.67 3.52 17.64", "the path's end": "Si37 5.78 5.55 13.80; Si43 1.91 5.56 13.79; Si45 3.85 2.20 13.72; Si46 3.84 4.42 14.48; Ge72 3.93 5.73 17.18; H73 3.28 4.55 18.01; H74 3.81 4.11 15.98; O75 5.62 5.34 17.69; H76 6.24 5.98 17.33"}, "run_times": ["relaxations with the learned potential PET-MAD and D3(BJ) (76 atoms): 68 s on 8 vCPUs (AMD EPYC).", "search for the step's paths with the learned potential PET-MAD and D3(BJ) (76 atoms): 1,036 s on 16 vCPUs (AMD EPYC).", "starts for a second search with the learned potential PET-MAD and D3(BJ) (76 atoms): 295 s on 8 vCPUs (AMD EPYC).", "searches for saddles and their ends with a learned potential, and not DFT (76 atoms): 33 s on one shared H100.", "single points on a second search's paths with the learned potential PET-MAD and D3(BJ) (76 atoms): 46 s on 4 vCPUs (AMD EPYC).", "search for the lowest product with the learned potential PET-MAD and D3(BJ) (76 atoms): 150 s on 16 vCPUs (AMD EPYC).", "first guesses at the step's saddles with the learned potential PET-MAD and D3(BJ) (76 atoms): 364 s on 16 vCPUs (AMD EPYC).", "relaxations with a learned potential, and not DFT (72 atoms): 5 s on one shared H100.", "checks of the proposed structures with the learned potential PET-MAD and D3(BJ) (76 atoms): 35 s on 8 vCPUs (AMD EPYC).", "single points of a molecule or a capped cluster in HSE06-D3(BJ), ωB97M-V, r²SCAN+rVV10, in a triple-zeta basis, in PySCF, 5 runs (4 to 18 atoms): 33 to 145 s each on 8 vCPUs (AMD EPYC, Intel Xeon).", "CCSD(T) of a molecule or a capped cluster in a triple-zeta basis, with MP2 in a quadruple-zeta one, in PySCF, 3 runs (18 atoms): 222 to 324 s each on 16 vCPUs (AMD EPYC).", "CCSD(T) of a molecule or a capped cluster in a triple-zeta basis, with MP2 in a quadruple-zeta one, in PySCF, 2 runs (4 to 14 atoms): 18 to 68 s each on 8 vCPUs (AMD EPYC)."]}